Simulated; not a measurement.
{"formula": "CaMg2FeH8", "space_group": "P-3m1", "property": "refractive index and optical absorption", "method": {"name": "r²SCAN by independent particles, moved to HSE06's gap, without excitons, local fields, phonons or spin–orbit coupling", "program": "dft"}, "notes": ["The onsets share the error of HSE06's gap. In our tests on eight compounds of Cr, Fe, Co or Ni without moments, HSE06's gap was always wider than the measured one, by 0.5 to 2.3 eV, about as much as it lay above plain r²SCAN's.", "The remaining notes are on the crystal's structure and ground state.", "The gap in r²SCAN is typically 20 to 30% too narrow, by our tests."], "caution": "Some of these results are doubtful; see the notes after them.", "values": {"refractive_index_at_long_wavelengths": 1.98, "electronic_permittivity": 3.92, "refractive_index_at_589_nm": 2.03, "refractive_index_at_589_nm_by_polarisation": {"across c": 2.04, "along c": 2.01}, "birefringence_at_long_wavelengths": 0.022, "birefringence_at_589_nm": 0.022, "abbe_number": 30, "onset_of_direct_absorption_at_1_per_μm_eV": 4.48, "onset_above_band_gap_eV": 0.9, "onset_of_direct_absorption_at_10_per_μm_eV": 5.63, "direct_absorption_at_589_nm_per_μm": 0, "efficiency_of_an_ideal_solar_cell_0.5_μm_thick_by_direct_absorption_percent": 0.0}, "structure": {"cell": {"a": 4.429, "c": 6.167}, "sites": [["Ca", "1a", 0, 0, 0], ["Mg", "2d", "1/3", "2/3", 0.3695], ["Fe", "1b", 0, 0, 0.5], ["H", "2d", "1/3", "2/3", 0.0646], ["H", "6i", 0.1618, 0.8382, 0.6517]], "relaxed_in": "r²SCAN", "starting_structure": "a calculated one, made by putting other elements into a structure from the Materials Project or the Crystallography Open Database and relaxing it with the learned potential PET-OMat"}, "ground_state": {"method": "r²SCAN", "program": "dft", "energy_above_hull_meV_per_atom": 6, "magnetic_order": "none"}, "notes_on_the_results": {"notes": ["The shift to HSE06's gap, of 1.63 eV, is probably set by d or f levels. It would then be false for the other transitions, and this spectrum far from the real one.", "Every transition is moved up by 1.63 eV, which makes the least direct gap 4.18 eV, as in HSE06. The band gap in HSE06 is 3.58 eV, and without phonons nothing is absorbed between the two.", "The transition across r²SCAN's least direct gap, at M, is forbidden or nearly so: its Kane energy 2|p|²/m is under 0.01 eV. The first transition at that point whose mean Kane energy is 1 eV or more lies 1.88 eV higher.", "Some polarisation reaches 1 per μm at 4.37 eV, and at 4.59 eV all of them do, a spread of 0.22 eV. By axis, it is first reached at 4.59 eV across c and 4.37 eV along c.", "Up to 11 eV, the mean ε₂, smoothed by 0.1 eV, has a peak of 7.2 at 8.3 eV.", "If this gap lies between the filled and the empty d levels of Fe, HSE06 may overstate it, since in pyrite it sets such levels over 1 eV farther apart than GW does (Zhang and Jiang, 2021, Front. Chem. 9, 747972). The onsets would then be too high, and the index too low."], "on_the_method": {"known_error": "In our test on pyrite, in which so large a shift was set by d levels, this method put the edge of absorption over 1 eV too high."}}, "run_times": {"this_property": ["HSE06 single point with band energies (12 atoms, 100 k-points, bands at 4 k-points): 7 s on 16 vCPUs (AMD EPYC).", "r²SCAN single point with independent-particle optics (12 atoms, 240 k-points, 65 bands, k·p interpolation between the k-points): 51 s on 4 vCPUs (Intel Xeon).", "r²SCAN single point with independent-particle optics (12 atoms, 240 k-points, 1 k-point for the optics, 27 empty bands): 12 s on 4 vCPUs (Intel Xeon).", "Together these used 6.1 vCPU-minutes."]}}